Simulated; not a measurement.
{"formula": "CaBi2F8", "space_group": "C2/m", "property": "Bader charges", "method": {"name": "r²SCAN, with Bader's analysis of the density", "program": "our DFT code", "known_error": "In our tests on over 100 crystals, our DFT code's and VASP's mean charges of an element differed by 0.01 e in the median, and by about 0.3 e at most, in perchlorates, where our DFT code's match a calculation with all the electrons."}, "notes": ["A Bader charge is not an oxidation state: in a salt it's usually smaller, and in an alloy it also counts how the atoms share the space.", "Our own script averages the atoms' charges, and gives any maximum of the density on a bond between two like atoms of a non-metal or metalloid to those atoms.", "The values leave out spin–orbit coupling.", "The remaining notes are on the crystal's structure and ground state.", "Without spin–orbit coupling, the gap in r²SCAN of a compound of Pb, Bi or Po can be far wider than the real one, as it is in PbTe and Bi₂Te₃.", "With spin–orbit coupling a gap in r²SCAN is usually too narrow, so it needn't be nearer the real one than the gap without."], "structure": {"cell": {"a": 7.057, "b": 10.289, "c": 4.31, "beta": 104.63}, "sites": [["Ca", "2a", 0, 0, 0], ["Bi", "4h", 0, 0.3182, 0.5], ["F", "4g", 0, 0.2293, 0], ["F", "4i", 0.3456, 0, 0.1734], ["F", "8j", 0.1866, 0.1332, 0.583]], "relaxed_in": "r²SCAN", "starting_structure": "a calculated one from the Alexandria database"}, "values": {"mean_charges_e": {"Ca": 1.75, "Bi": 2.28, "F": -0.79}, "mean_basin_volumes_Å3": {"Ca": 12.6, "Bi": 15.9, "F": 13.4}}, "ground_state": {"method": "r²SCAN", "program": "our DFT code", "energy_above_hull_meV_per_atom": 73, "magnetic_order": "none"}, "run_times": {"this_property": ["Our DFT code, r²SCAN single point with Bader charges (11 atoms, 270 k-points): 23 s on 4 vCPUs (Intel Xeon)."]}}